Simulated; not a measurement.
{"formula": "TiRuP", "space_group": "P-62m", "property": "a calculation that gave no result", "of": {"calculation": "a search for hops in a learned potential", "settings": {"ion": "P", "by": "interstitial"}}, "method": {"name": "a search for hops in a learned potential, for the crystal as relaxed in r²SCAN", "program": "UPET 0.3.1, and the DFT code"}, "notes": ["The remaining notes are on the crystal's structure and ground state.", "A real form can lie above another if it is made at high pressure or temperature. DFT can also misrank two forms, as r²SCAN puts rutile above anatase, and hcp Co above bcc."], "caution": "The crystal's structure or ground state is in some doubt; see the notes after the results.", "structure": {"cell": {"a": 6.223, "c": 3.663}, "sites": [["Ti", "3f", 0.4173, 0, 0], ["Ru", "3g", 0.7489, 0, 0.5], ["P", "1a", 0, 0, 0], ["P", "2d", "1/3", "2/3", 0.5]], "relaxed_in": "r²SCAN", "starting_structure": "a calculated one from the Materials Project"}, "ground_state": {"method": "r²SCAN", "program": "dft", "energy_above_hull_meV_per_atom": 12, "magnetic_order": "none"}, "notes_on_the_results": {"notes": ["No barrier is given for interstitial P, since the search in the learned potential failed to reach the saddle of a hop that may decide the barrier, and a second search, in PET-OMat, gave no sound path either. So DFT had no sound path to calculate. The search ran in the learned potential PET-MAD, in a supercell of 54 atoms that repeats every 9.6 Å, with the crystal's lattice held. The interstitial and its saddles were then relaxed again in a cell of 324 atoms (15.9 Å), whose energies are given. The interstitial can rest in several forms. Form A is a pair of P atoms 2.16 Å apart that share one P1 site. Form B, which is 1.90 eV higher, is at (0.22, 0.57, 0.00), with 3 Ti at 2.23 to 2.45 Å, 4 Ru at 2.44 to 2.54 Å and 2 P at 2.24 Å (1 atom of Ti has moved 1.1 Å). Energies are counted from the interstitial's lowest form. The interstitial's lowest hops are one from form A to form A, of 1.46 Å, with its saddle at 1.40 eV; one from form A to form B, in which 2 atoms move together, by 2.67 and 1.07 Å, at 2.03 eV; one from form A to form B, in which 2 atoms move together, by 2.06 and 1.07 Å, at 2.04 eV; one from form A to form B, in which 2 atoms move together, by 3.55 and 1.07 Å, at 2.21 eV; one from form B to form B, of 1.15 Å along ⟨2 −1 0⟩, at 2.30 eV. Of 17 candidate hops, 9 were followed to a saddle. As the potential relaxes them, without DFT, the hops that it followed to a saddle cross the crystal in the ab plane at 2.21 eV, which is at best an upper limit. That figure doesn't count as a value. Halfway along, and roughly relaxed by the potential in the smaller cell, one hop whose saddle wasn't reached lies at 2.40 eV. The search broke down there, so that is no result. Its band had its highest image at 2.78 eV when given up, which is no result either. The search was then repeated with PET-OMat as the potential. As the potential relaxes them, without DFT, the hops that it followed to a saddle cross the crystal in all three directions at 1.68 eV, which is at best an upper limit. That figure doesn't count as a value. Halfway along, and roughly relaxed by the potential in the smaller cell, one hop whose saddle wasn't reached lies at 1.51 eV. The search broke down there, so that is no result. Its band had its highest image at 3.52 eV when given up, which is no result either. Every barrier, place, length and energy here, but the perfect crystal's, comes from structures that the learned potential relaxed and DFT didn't. Fixed settings of the search for hops, unless a run says otherwise: BFGS relaxes the defect's forms to 0.015 eV/Å or for 150 steps, whichever comes first. Each hop is first relaxed halfway along, in up to 5 of the roomiest ways past the atoms in between. Only hops that may bear on a barrier, and a few more, get a band, by one of those ways. Another way gets one only if its middle lies below that band's top, so a lower way can be missed. A band starts with 5 to 9 images between its ends, and has springs of 1 eV/Å² and the improved tangent. FIRE moves it to 0.3 eV/Å or for 25 steps, and then, with its top image climbing and looser limits for the others, to 0.04 eV/Å or for 80 steps. A band that passes a resting place is split there. A top image that hasn't settled is then moved on its own, by BFGS. A hop is given up if its ends relax to other places, if over 0.12 eV/Å is left on its top image, or if an atom jumps over 2.2 Å between images. In a larger cell BFGS relaxes each form and saddle to 0.01 eV/Å or for 110 steps, with a saddle kept from moving along its unstable mode, or along its band if none is found. It counts as lost there if its fastest atom's distance to one of its 4 nearest neighbours changes by over 0.3 Å. Any band still running 120 minutes into the search is stopped, and so is any relaxation at 180 minutes. Fixed settings of the denser bands in PET-MAD: up to 12 hops that still have no saddle, and may decide the easiest path or the barrier that was asked for, get such bands from two starts, and keep the lower. Those have 7 to 35 images between their ends, whatever number the run has set, and springs of 5 eV/Å². FIRE moves them whole for up to 250 steps, and only then do their top images climb, by BFGS. They are given up 220 minutes into the search, and in this potential the search's other two limits on time are 180 minutes longer than usual. Within one search, any second potential only recalculates the energies, with no atom moved, and its figures aren't given here.", "The remaining notes are on the crystal's structure and ground state.", "The crystal lies 12 meV per atom above another structure of this formula, one built by analogy with a form of TiFeP, in space group Pnma."]}, "run_times": {"this_calculation": ["The learned potential PET-MAD, relaxations and nudged elastic bands for an interstitial's hops, then single points of the smaller cell in PET-OMat (55 atoms, at least 9 paths, minima and saddles relaxed again with 325 atoms): 4.1 h on 16 vCPUs (AMD EPYC).", "The learned potential PET-OMat, relaxations and nudged elastic bands for an interstitial's hops, then single points of the smaller cell in PET-MAD (55 atoms, at least 7 paths, minima and saddles relaxed again with 325 atoms): 4.4 h on 16 vCPUs (AMD EPYC).", "Together these used 136 vCPU-hours."]}}